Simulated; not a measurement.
{"formula": "Rb6OBr4", "space_group": "R-3c", "property": "electric field gradients and quadrupole couplings", "method": {"name": "r²SCAN+rVV10", "program": "dft", "known_error": "In our tests on 74 crystals, 83 quadrupole couplings of various elements lay typically 10% from the measured ones, and within 25% four times in five, though small ones can be far off."}, "notes": ["The gradients are for atoms at rest. Vzz is the tensor's principal value of largest size. A coupling is the size of eQVzz/h, for the isotope's tabulated quadrupole moment Q (Stone, IAEA, INDC(NDS)-0833, 2021). A site's number counts its element's sites in the structure's order.", "The remaining notes are on the crystal's structure and ground state.", "The gap in r²SCAN+rVV10 is typically 20 to 30% too narrow, by our tests."], "structure": {"cell": {"a": 12.864, "c": 16.465}, "sites": [["Rb", "36f", 0.0253, 0.1823, 0.4041], ["O", "6b", 0, 0, 0], ["Br", "6a", 0, 0, 0.25], ["Br", "18e", 0.3711, 0, 0.25]], "relaxed_in": "r²SCAN+rVV10", "starting_structure": "a measured one from the Crystallography Open Database"}, "values": {"sites": {"Rb": {"Vzz_1e21_V_per_m2": -5.66, "asymmetry": 0.45, "isotope": "87Rb", "quadrupole_coupling_size_MHz": 18.3, "highest_NQR_line_MHz": 9.44}, "O": {"Vzz_1e21_V_per_m2": -0.11, "asymmetry": 0.0, "isotope": "17O", "quadrupole_coupling_size_MHz": 0.068, "highest_NQR_line_MHz": 0.02}, "Br1": {"Vzz_1e21_V_per_m2": -1.66, "asymmetry": 0.0, "Vzz_axis": "along c", "isotope": "79Br", "quadrupole_coupling_size_MHz": 12.4, "highest_NQR_line_MHz": 6.21}, "Br2": {"Vzz_1e21_V_per_m2": -0.94, "asymmetry": 0.11, "Vzz_axis": "at 13° to its shortest bond (to Rb)", "isotope": "79Br", "quadrupole_coupling_size_MHz": 7.0, "highest_NQR_line_MHz": 3.51}}}, "ground_state": {"method": "r²SCAN+rVV10", "program": "dft", "energy_above_hull_meV_per_atom": 0, "magnetic_order": "none"}, "notes_on_the_results": {"notes": ["By Löwdin's projections, Br1's p orbital along the axis of Vzz holds 1.92 electrons, and the two across it 1.93 each on average; Br2's p orbital along the axis of Vzz holds 1.92 electrons, and the two across it 1.93 each on average. These counts move charge from anions to cations, so they compare only between sites with like neighbours, and to about 0.03 electron. In our tests an imbalance of under 0.2 electron followed the gradient poorly."]}, "run_times": {"this_property": ["r²SCAN+rVV10 single point with electric field gradients (22 atoms, 54 k-points): 12 s on 16 vCPUs (AMD EPYC).", "r²SCAN+rVV10 single point (22 atoms, 54 k-points): 15 s on 16 vCPUs (AMD EPYC).", "Together these used 7.2 vCPU-minutes."]}}